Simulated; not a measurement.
{"formula": "C2H6MgO6", "space_group": "P2_1/c", "property": "band gap", "method": {"name": "HSE06, without phonons or spin–orbit coupling, but for the values that name the coupling", "program": "dft"}, "notes": ["HSE06's band edges were sought on its k-mesh, at points where the ground state's bands lie at or near their edges, and where its own levels pointed to a narrower gap. So a place that symmetry doesn't fix is usually taken from those bands, and is only rough.", "Coordinates of k are in the reciprocal axes of the conventional cell."], "values": {"band_gap_eV": 6.94, "gap_type": "indirect, but nearly direct", "valence_top_at": "zone-boundary point k = (0.5, 0.5, 0)", "conduction_bottom_at": "zone-boundary point k = (0, 0.5, 0)", "least_direct_gap_eV": 6.96, "least_direct_gap_at": "near k = (0.07, 0.47, −0.01)", "band_gap_with_spin_orbit_eV": 6.94}, "structure": {"cell": {"a": 8.512, "b": 6.947, "c": 9.375, "beta": 98.28}, "sites": [["Mg", "2a", 0, 0, 0], ["Mg", "2d", 0.5, 0, 0.5], ["H", "4e", 0.0376, 0.1544, 0.275], ["H", "4e", 0.165, 0.0385, 0.622], ["H", "4e", 0.2057, 0.1036, 0.2348], ["H", "4e", 0.2638, 0.6188, 0.4506], ["H", "4e", 0.2947, 0.1015, 0.9865], ["H", "4e", 0.3997, 0.7361, 0.7402], ["C", "4e", 0.1683, 0.6024, 0.0687], ["C", "4e", 0.4815, 0.209, 0.2178], ["O", "4e", 0.0584, 0.7193, 0.0813], ["O", "4e", 0.0935, 0.116, 0.1948], ["O", "4e", 0.2206, 0.0116, 0.9309], ["O", "4e", 0.2829, 0.6368, 0.0005], ["O", "4e", 0.413, 0.1032, 0.298], ["O", "4e", 0.4228, 0.2423, 0.5921]], "relaxed_in": "r²SCAN+rVV10", "starting_structure": "a calculated one from the Materials Project"}, "ground_state": {"method": "r²SCAN+rVV10", "program": "dft", "energy_above_hull_meV_per_atom": 77, "band_gap_eV": 5.53, "magnetic_order": "none"}, "notes_on_the_results": {"notes": ["Spin–orbit coupling doesn't change the gap in r²SCAN on this structure, and so is taken not to change HSE06's."], "on_the_method": {"known_error": "In our tests on 19 crystals other than halides to which it gave over 6 eV, HSE06 missed the measured gap, mostly an edge of absorption, by 0.65 eV on average, and was usually too narrow."}}, "run_times": {"this_property": ["HSE06 single point with band energies (60 atoms, 12 k-points, bands at 7 k-points): 30 s on 16 vCPUs (AMD EPYC).", "r²SCAN single point, 2 runs (60 atoms): 8 s (24 k-points) and 16 s (72 k-points) on 16 vCPUs (AMD EPYC).", "r²SCAN single point with band energies, 3 runs (60 atoms, 24 k-points): from 12 s (bands at 19 k-points) to 21 s (bands at 69 k-points) on 16 vCPUs (AMD EPYC), summing to 49 s.", "r²SCAN+SOC single point with band energies (60 atoms, 24 k-points, with a search for the band edges over many further k-points): 26 s on 16 vCPUs (AMD EPYC).", "Together these used 34 vCPU-minutes.", "Of these, the runs added for a study of the band edges with spin–orbit coupling (methods run: r²SCAN, r²SCAN+SOC) used 26 vCPU-minutes.", "A calculation may also rest on runs that weren't added for it."]}}